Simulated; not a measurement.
{"material": "Mo(110) on Pt₂Si(101) (ThH₂ structure)", "family": "metal films on ceramics with which they would react", "design": {"metal": "Mo(110)", "substrate": "Pt2Si(101)"}, "interface": "Mo(110) on Pt₂Si(101) (ThH₂ structure)", "metal_structure": "bcc", "model": "A clean film on a clean face, at 0 K. It is strained to a common cell with at least six of its atoms to a layer, and never to a smaller one or a multiple of that, even where the two lattices match, so it usually meets the face at many different sites. The work of adhesion is the work to part them, or twice the metal's surface energy if that is less. The contact angle follows from it by the Young–Dupré equation.", "method": "r²SCAN+rVV10 with PAW at 450 eV, in the DFT code. The learned potential PET-MAD searched for the face's reconstruction and the film's placing, and DFT relaxed the lowest that it found, with the ceramic's lower half held and the film's outer layers rigid. There is no dipole correction. Each material's crystal and surface energy, and an insulator's band edges, were calculated once beforehand, and aren't among this design's timed runs.", "check_against_measurements": {"summary": "This method failed its check. On 45 pairs that would react, changes in the work of adhesion were 1.3 J/m² from those of liquid drops, mostly read at second hand, where 0.45 was allowed and predicting none gives 0.94. Under half of the large changes had the right sign. The drops' works were divided by 0.78, for temperature. A real drop lies on the products of its reaction, while this film lies on the unreacted crystal. The angle was not scored, and the height and any barrier are unchecked.", "properties": {}}, "work_of_adhesion_J_per_m2": 3.81, "work_to_part_J_per_m2": 3.81, "work_to_part_before_sides_relax_J_per_m2": 4.25, "work_to_part_by_PET_MAD_J_per_m2": 3.25, "given_back_as_sides_relax_J_per_m2": {"film": 0.21, "ceramic": 0.23}, "contact_angle_degrees": 83, "metal_surface_energy_J_per_m2": 3.37, "ceramic_surface_energy_mean_of_both_faces_J_per_m2": 1.71, "first_layer_above_highest_ceramic_atom_angstrom": 2.17, "first_layer_to_nearest_ceramic_atom": {"Mo–Pt": {"least_angstrom": 2.57, "mean_angstrom": 2.74, "film_atoms": 8, "film_atoms_near_the_least": 7, "near_means_within_angstrom": 0.35}, "Mo–Si": {"least_angstrom": 2.75, "mean_angstrom": 2.93, "film_atoms": 8, "film_atoms_near_the_least": 7, "near_means_within_angstrom": 0.35}}, "in_the_top_angstrom_of_a_cell_of_the_bare_face": "1 Pt and 1 Si", "area_angstrom2": 56.0, "film_principal_strains": [0.0071, -0.0048], "angle_as_laid_between_film_shortest_in_plane_bond_and_face_shortest_repeat_degrees": 9.3, "k_mesh": [4, 3, 1], "crystals": ["Pt₂Si is indexed in I4/mmm, with a = 3.935 Å, c = 5.933 Å, as DFT relaxed it. It started from the Crystallography Open Database's entry 1539010, which PET-MAD relaxed first."], "structure_relaxed_by_PET_MAD": {"cell_angstrom": [[-5.97, -3.444, 0.0], [4.327, -6.887, 0.0], [0.0, 0.0, 27.709]], "elements": ["Pt", "Pt", "Pt", "Pt", "Si", "Si", "Si", "Si", "Pt", "Pt", "Pt", "Pt", "Pt", "Pt", "Pt", "Pt", "Si", "Si", "Si", "Si", "Pt", "Pt", "Pt", "Pt", "Pt", "Pt", "Pt", "Pt", "Si", "Si", "Si", "Si", "Pt", "Pt", "Pt", "Pt", "Mo", "Mo", "Mo", "Mo", "Mo", "Mo", "Mo", "Mo", "Mo", "Mo", "Mo", "Mo", "Mo", "Mo", "Mo", "Mo", "Mo", "Mo", "Mo", "Mo", "Mo", "Mo", "Mo", "Mo", "Mo", "Mo", "Mo", "Mo", "Mo", "Mo", "Mo", "Mo"], "positions_angstrom": [[-0.405, -4.274, 5.5], [-4.472, -4.274, 5.5], [1.759, -7.718, 5.5], [-2.308, -7.718, 5.5], [-2.408, -5.414, 6.004], [-0.505, -1.97, 6.004], [-0.244, -8.858, 6.004], [1.659, -5.414, 6.004], [-0.307, -6.575, 6.941], [1.596, -3.131, 6.941], [-2.471, -3.131, 6.941], [3.76, -6.575, 6.941], [-2.34, -5.451, 8.523], [-0.437, -2.007, 8.523], [-0.176, -8.895, 8.523], [1.727, -5.451, 8.523], [-0.26, -6.599, 9.353], [1.643, -3.156, 9.353], [-2.424, -3.156, 9.353], [3.806, -6.599, 9.353], [-0.355, -4.293, 10.199], [-4.435, -4.274, 10.225], [1.798, -7.767, 10.156], [-2.243, -7.746, 10.145], [-0.16, -6.633, 11.747], [1.716, -3.147, 11.724], [-2.396, -3.14, 11.8], [3.704, -6.633, 11.742], [-0.31, -4.324, 12.753], [-4.229, -4.36, 12.89], [1.898, -7.784, 13.482], [-2.196, -7.798, 12.584], [-2.221, -5.564, 13.372], [-0.327, -1.997, 13.196], [-0.212, -8.933, 13.249], [1.759, -5.381, 13.334], [0.538, -8.45, 15.71], [-1.141, -10.625, 15.444], [1.356, -11.422, 15.64], [-2.923, -12.769, 15.607], [-0.324, -13.625, 15.327], [2.243, -14.564, 15.338], [-1.966, -15.761, 15.489], [-3.745, -9.78, 15.708], [0.032, -6.934, 17.743], [-1.618, -9.098, 17.753], [0.925, -9.97, 17.796], [-3.284, -11.273, 17.792], [-0.759, -12.132, 17.716], [1.803, -12.986, 17.672], [-2.407, -14.284, 17.693], [0.151, -15.108, 17.722], [0.511, -8.461, 19.986], [-1.186, -10.613, 19.986], [1.388, -11.474, 19.986], [-2.884, -12.765, 19.986], [-0.31, -13.626, 19.986], [2.264, -14.487, 19.986], [-2.008, -15.779, 19.986], [-3.761, -9.752, 19.986], [0.073, -6.954, 22.209], [-1.625, -9.107, 22.209], [0.95, -9.968, 22.209], [-3.322, -11.259, 22.209], [-0.748, -12.12, 22.209], [1.826, -12.981, 22.209], [-2.446, -14.272, 22.209], [0.128, -15.133, 22.209]]}, "structure_relaxed_by_DFT": {"cell_angstrom": [[-5.97, -3.444, 0.0], [4.327, -6.887, 0.0], [0.0, 0.0, 27.709]], "elements": ["Pt", "Pt", "Pt", "Pt", "Si", "Si", "Si", "Si", "Pt", "Pt", "Pt", "Pt", "Pt", "Pt", "Pt", "Pt", "Si", "Si", "Si", "Si", "Pt", "Pt", "Pt", "Pt", "Pt", "Pt", "Pt", "Pt", "Si", "Si", "Si", "Si", "Pt", "Pt", "Pt", "Pt", "Mo", "Mo", "Mo", "Mo", "Mo", "Mo", "Mo", "Mo", "Mo", "Mo", "Mo", "Mo", "Mo", "Mo", "Mo", "Mo", "Mo", "Mo", "Mo", "Mo", "Mo", "Mo", "Mo", "Mo", "Mo", "Mo", "Mo", "Mo", "Mo", "Mo", "Mo", "Mo"], "positions_angstrom": [[-0.405, -4.274, 5.5], [-4.472, -4.274, 5.5], [1.759, -7.718, 5.5], [-2.308, -7.718, 5.5], [-2.408, -5.414, 6.004], [-0.505, -1.97, 6.004], [-0.244, -8.858, 6.004], [1.659, -5.414, 6.004], [-0.307, -6.575, 6.941], [1.596, -3.131, 6.941], [-2.471, -3.131, 6.941], [3.76, -6.575, 6.941], [-2.34, -5.451, 8.523], [-0.437, -2.007, 8.523], [-0.176, -8.895, 8.523], [1.727, -5.451, 8.523], [-0.26, -6.599, 9.353], [1.643, -3.156, 9.353], [-2.424, -3.156, 9.353], [3.806, -6.599, 9.353], [-0.347, -4.294, 10.195], [-4.428, -4.272, 10.221], [1.802, -7.769, 10.137], [-2.239, -7.747, 10.13], [-0.153, -6.625, 11.74], [1.732, -3.139, 11.728], [-2.386, -3.138, 11.786], [3.716, -6.639, 11.734], [-0.286, -4.31, 12.725], [-4.223, -4.359, 12.868], [1.886, -7.8, 13.335], [-2.183, -7.795, 12.549], [-2.189, -5.56, 13.346], [-0.308, -2.005, 13.222], [-0.227, -8.945, 13.245], [1.779, -5.378, 13.323], [0.555, -8.44, 15.664], [-1.141, -10.619, 15.45], [1.336, -11.422, 15.595], [-2.914, -12.772, 15.599], [-0.341, -13.651, 15.36], [2.265, -14.562, 15.318], [-1.983, -15.773, 15.488], [-3.728, -9.81, 15.652], [0.043, -6.942, 17.706], [-1.617, -9.107, 17.716], [0.929, -9.966, 17.76], [-3.298, -11.288, 17.768], [-0.766, -12.132, 17.69], [1.802, -12.986, 17.656], [-2.427, -14.293, 17.687], [0.158, -15.122, 17.682], [0.511, -8.467, 19.922], [-1.186, -10.619, 19.922], [1.388, -11.48, 19.922], [-2.884, -12.771, 19.922], [-0.31, -13.632, 19.922], [2.264, -14.493, 19.922], [-2.008, -15.784, 19.922], [-3.761, -9.758, 19.922], [0.073, -6.96, 22.144], [-1.625, -9.112, 22.144], [0.95, -9.973, 22.144], [-3.322, -11.265, 22.144], [-0.748, -12.126, 22.144], [1.826, -12.986, 22.144], [-2.446, -14.278, 22.144], [0.128, -15.139, 22.144]]}, "notes_on_the_results": {"warnings": ["The ceramic itself would cleave for less than the work of adhesion, at 3.42 J/m².", "By PET-MAD's energies of known phases, these two would react, by 0.05 eV an atom. This is their contact before any new phase has grown."]}, "run_times": ["search of a film's placings with PET-MAD (68 atoms): 74 s on 16 vCPUs (AMD EPYC).", "r²SCAN+rVV10 relaxation of a slab, 5 runs (32 to 68 atoms): 34 to 291 s each on 16 vCPUs (Intel Xeon)."]}